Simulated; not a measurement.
{"formula": "C14H11NO", "space_group": "P2_1", "property": "relaxed structure and formation energy", "method": {"name": "r²SCAN+rVV10", "program": "dft", "known_error": "On molecular and organic crystals with hydrogen in our tests, none with a Hubbard U, it put 14 formation energies 0.1 eV per atom below their measured enthalpies, and made volumes 5% too small, on average. Its competing phases and elements may have used any of our builds. Put on one zero, their energies agreed within 0.13 meV per atom in nine of ten, but about one magnetic run in fifty ended in another state."}, "notes": ["The hull is built from a list of measured and predicted phases of these elements, in the same method. Most of those were relaxed by a learned potential and then loosely by DFT, which in a few left the potential's cell as it was.", "The formation energy leaves out zero-point energy, which matters with so much hydrogen.", "The cohesive energy is relative to free atoms, and not to free molecules.", "An organic compound can lie far above the hull and still keep, since its bonds change only over high barriers.", "The groups are judged by their atoms' distances, and leave out bonds to metals.", "A label such as C1 counts that element's sites, in the structure's order.", "The formation energy is relative to graphite, H₂ molecules, O₂ molecules and N₂ molecules.", "Our list of phases has no other structure of this formula, so none was compared.", "In a crystal of molecules, the gap in r²SCAN+rVV10 was typically 35 to 45% narrower than by G₀W₀ in our tests."], "structure": {"cell": {"a": 5.377, "b": 8.282, "c": 11.838, "beta": 91.01}, "sites": [["C", "2a", 0.0325, 0, 0.1655], ["C", "2a", 0.0196, 0.2108, 0.8488], ["C", "2a", 0.0636, 0.5511, 0.1748], ["C", "2a", 0.0739, 0.4797, 0.4206], ["C", "2a", 0.0918, 0.459, 0.5367], ["C", "2a", 0.1177, 0.8455, 0.1872], ["C", "2a", 0.1961, 0.5218, 0.8918], ["C", "2a", 0.242, 0.4405, 0.2266], ["C", "2a", 0.2457, 0.2337, 0.9079], ["C", "2a", 0.2555, 0.4159, 0.3502], ["C", "2a", 0.2902, 0.3728, 0.584], ["C", "2a", 0.3327, 0.3868, 0.929], ["C", "2a", 0.453, 0.3288, 0.3982], ["C", "2a", 0.4698, 0.3068, 0.5145], ["H", "2a", 0.0491, 0.011, 0.4099], ["H", "2a", 0.0811, 0.0474, 0.6153], ["H", "2a", 0.139, 0.1043, 0.1933], ["H", "2a", 0.181, 0.7549, 0.8836], ["H", "2a", 0.2918, 0.8273, 0.233], ["H", "2a", 0.3031, 0.3566, 0.6749], ["H", "2a", 0.3525, 0.1304, 0.937], ["H", "2a", 0.4056, 0.4047, 0.1798], ["H", "2a", 0.3764, 0.738, 0.4498], ["H", "2a", 0.4051, 0.7787, 0.6558], ["H", "2a", 0.5084, 0.4048, 0.9733], ["O", "2a", 0.293, 0.667, 0.9131], ["N", "2a", 0.0075, 0.906, 0.8345]], "relaxed_in": "r²SCAN+rVV10", "before_relaxation": {"source": "a measured one from the Crystallography Open Database", "space_group": "P2_1", "cell": {"a": 5.497, "b": 8.341, "c": 11.846, "beta": 90.17}, "sites": [["C", "2a", 0.0219, 0, 0.1651], ["C", "2a", 0.0259, 0.2134, 0.849], ["C", "2a", 0.0591, 0.5531, 0.1736], ["C", "2a", 0.0797, 0.4817, 0.4185], ["C", "2a", 0.0995, 0.4594, 0.534], ["C", "2a", 0.1099, 0.847, 0.1858], ["C", "2a", 0.1982, 0.5209, 0.8903], ["C", "2a", 0.2398, 0.4452, 0.2249], ["C", "2a", 0.2471, 0.2378, 0.9061], ["C", "2a", 0.2515, 0.4198, 0.3476], ["C", "2a", 0.2899, 0.3722, 0.5784], ["C", "2a", 0.3351, 0.3886, 0.9276], ["C", "2a", 0.4472, 0.3325, 0.3945], ["C", "2a", 0.4645, 0.3088, 0.509], ["H", "2a", 0.0189, 0.0045, 0.4171], ["H", "2a", 0.0538, 0.0402, 0.6116], ["H", "2a", 0.1127, 0.0908, 0.189], ["H", "2a", 0.2013, 0.7394, 0.8906], ["H", "2a", 0.2614, 0.8327, 0.2232], ["H", "2a", 0.3003, 0.3559, 0.6577], ["H", "2a", 0.3382, 0.1474, 0.9305], ["H", "2a", 0.392, 0.425, 0.1811], ["H", "2a", 0.4039, 0.7491, 0.4601], ["H", "2a", 0.4315, 0.7895, 0.6537], ["H", "2a", 0.4847, 0.4033, 0.9666], ["O", "2a", 0.2976, 0.6672, 0.9119], ["N", "2a", 0.009, 0.9119, 0.8373]]}}, "values": {"formation_energy_eV_per_atom": -0.006, "energy_above_hull_meV_per_atom": 241, "cohesive_energy_eV_per_atom": 5.24, "band_gap_eV": 2.89, "gap_is_direct": false, "least_direct_gap_eV": 2.91, "density_g_per_cm3": 1.32, "volume_Å3_per_atom": 9.76, "magnetic_order": "none", "covalent_groups_of_non_metals_per_formula_unit": {"C14H11NO": 1}, "dimensions_of_bonding": 0, "is_polar": true, "nearest_neighbours_Å": {"H–O": 1.0, "C–H": 1.08, "C–N": 1.27, "C–O": 1.33, "C–C": 1.37}, "neighbours": {"C1, C4, C5, C6, C9, C11, C12, C13 and C14": "1 H at 1.08 to 1.09 Å and 2 C at 1.37 to 1.41 Å (C–C–C 120 to 121°)", "C2 and C10": "3 C at 1.40 to 1.48 Å", "C3": "1 N at 1.27 Å and 2 C at 1.42 and 1.45 Å", "C7": "1 O at 1.33 Å and 2 C at 1.40 and 1.41 Å", "C8": "1 H at 1.09 Å, 2 C at 1.45 and 1.48 Å and 1 N at 1.54 Å", "H1, H2, H3, H5, H6, H7, H8, H9, H10 and H11": "1 C at 1.08 to 1.09 Å", "H4": "1 O at 1.00 Å, facing 1 N at 1.66 Å (O–H···N 177°)", "O": "1 H at 1.00 Å and 1 C at 1.33 Å", "N": "2 C at 1.27 and 1.54 Å (62° apart)"}, "lowest_mixture_of_other_formulas": [{"formula": "C", "share_of_atoms": 0.463}, {"formula": "CH4", "space_group": "I-43m", "share_of_atoms": 0.278, "formation_energy_eV_per_atom": -0.258, "structure_is_from": "the Materials Project"}, {"formula": "NH3·H2O", "space_group": "Pbca", "share_of_atoms": 0.259, "formation_energy_eV_per_atom": -0.675}], "energy_above_that_mixture_meV_per_atom": 241}, "measured": ["Measured at 100 K: a = 5.497 Å, b = 8.341 Å, c = 11.846 Å and β = 90.17° (Lim and Lin, Chemical communications (Cambridge, England), 2010; COD 7105644). The relaxed volume is 3.0% smaller. In the measured cell, the relaxed fractional coordinates put every atom but H within 0.08 Å of its measured place, and every H within 0.21 Å. A measured place of H is often rough, above all where it was found with X-rays, which hardly see H and put it too near the atom that it is bonded to."], "notes_on_the_results": {"notes": ["DFT reaches this structure both by itself and after a learned potential has taken the relaxation's first steps. No distortion of lower symmetry was looked for, except any that an order of spins or orbitals brings, so the crystal may be unstable against one.", "The strongest bonds, judged by their lengths, form separate C₁₄H₁₁ON groups, and the shortest contact between those is H–N at 1.66 Å. Between atoms other than H it is O–N at 2.66 Å.", "No moments survive from a start with parallel spins.", "The band gap is indirect, from the zone-boundary point k = (0.5, 0, −0.5) to Γ. The least direct gap lies at the zone-boundary point k = (0, 0, 0.5). Here k is in the reciprocal axes of the conventional cell."]}, "run_times": {"relaxation_and_ground_state": ["The learned potential PET-MAD, first guess at the structure, which DFT may not use (54 atoms): 33 s on 4 vCPUs (Intel Xeon).", "r²SCAN+rVV10 single point, 2 runs (54 atoms, spin-polarised): 15 s (16 k-points) and 22 s (24 k-points) on 16 vCPUs (AMD EPYC).", "r²SCAN+rVV10 relaxation, 5 runs (54 atoms): from 15 s (24 k-points, 2 steps) to 37 s (16 k-points, 15 steps) on 16 vCPUs, summing to 2.0 min.", "r²SCAN+rVV10 single point with band energies, 2 runs (54 atoms, 24 k-points): 27 s (bands at 27 k-points) and 30 s (bands at 54 k-points) on 16 vCPUs (AMD EPYC).", "Together these used 59 vCPU-minutes."]}}